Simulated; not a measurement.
{"formula": "Ba4SrZn5", "space_group": "P4/mmm", "property": "plasma frequency and Fermi velocity", "method": {"name": "r²SCAN", "program": "The DFT code and BoltzTraP2 26.3.1", "known_error": "In our tests on 28 metals, its plasma frequencies missed the measured ones by 13% in the median and were mostly too high, most of all in the magnets Fe and FeSn, at 1.7 and 2.6 times the measured."}, "notes": ["BoltzTraP2 interpolated the bands from 180 irreducible k-points. The sums over the Fermi surface are at 300 K, without spin–orbit coupling. The plasma frequency is Drude's, unscreened. All electrons are taken to have one mean free path λ, which isn't calculated. Correlations that make electrons heavier are left out."], "structure": {"cell": {"a": 4.041, "c": 20.205}, "sites": [["Ba", "2g", 0, 0, 0.195], ["Ba", "2g", 0, 0, 0.3983], ["Sr", "1a", 0, 0, 0], ["Zn", "1d", 0.5, 0.5, 0.5], ["Zn", "2h", 0.5, 0.5, 0.0898], ["Zn", "2h", 0.5, 0.5, 0.2973]], "relaxed_in": "r²SCAN", "starting_structure": "a calculated one from the Alexandria database"}, "values": {"plasma_frequency_eV": 4.16, "rms_fermi_velocity_1e5_m_per_s": 5.6, "resistivity_times_mean_free_path_1e-16_ohm_m2": 16.9, "lowest_plasma_frequency_eV": 3.66, "highest_plasma_frequency_eV": 4.39, "resistivity_times_mean_free_path_along_best_axis_1e-16_ohm_m2": 14.6, "resistivity_times_mean_free_path_along_worst_axis_1e-16_ohm_m2": 24.7}, "ground_state": {"method": "r²SCAN", "program": "dft", "energy_above_hull_meV_per_atom": 37, "magnetic_order": "none"}, "notes_on_the_results": {"notes": ["The plasma frequency is 4.39 eV in the ab plane and 3.66 along c, with a root mean square of 4.16. On their own k-mesh, these sums have 0.70 states per eV and atom at the Fermi level.", "The resistivity times λ is 14.6 × 10⁻¹⁶ Ω m² in the ab plane and 24.7 along c, with a harmonic mean of 16.9."]}, "run_times": {"this_property": ["r²SCAN single point with band energies (10 atoms, 128 k-points, bands at 40 k-points): 11 s on 4 vCPUs (AMD EPYC).", "r²SCAN single point with band energies, 4 runs (10 atoms, 128 k-points): from 10 s (bands at 84 k-points) to 22 s (bands at 320 k-points) on 16 vCPUs (AMD EPYC), summing to 65 s.", "BoltzTraP2, band interpolation and Boltzmann transport, 3 runs (10 atoms): from 4 s (11 bands, 40 irreducible k-points) to 7 s (12 bands, 180 irreducible k-points) on 4 vCPUs (AMD EPYC), summing to 15 s.", "Together these used 19 vCPU-minutes."]}}